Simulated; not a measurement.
{"formula": "PdCuAg2", "space_group": "F-43m", "property": "relaxed structure and formation energy", "method": {"name": "r²SCAN", "program": "dft", "known_error": "On alloys and other crystals with few anions or none in our tests, it missed measured formation enthalpies by 0.05 eV per atom and volumes by 1.5% on average. Its competing phases and elements may have used any of our builds. Put on one zero, their energies agreed within 0.13 meV per atom in nine of ten, but about one magnetic run in fifty ended in another state."}, "notes": ["A learned potential took the relaxation's first steps, and DFT finished it. No distortion of lower symmetry was looked for, except any that an order of spins or orbitals brings, so the crystal may be unstable against one.", "The hull is built from a list of measured and predicted phases of these elements, in the same method. Most of those were relaxed by a learned potential and then loosely by DFT, which in a few left the potential's cell as it was.", "In our tests the cohesive energies of 22 transition metals missed by 0.4 eV per atom on average, and a compound carries its elements' errors in proportion.", "The states at the Fermi level are averaged over about 0.1 eV.", "A label such as Ag1 counts that element's sites, in the structure's order.", "The formation energy is relative to fcc Pd (ferromagnetic in r²SCAN, unlike the real metal; the moments lower that metal by about 10 meV per Pd atom), fcc Cu and fcc Ag.", "Our list of phases has no other structure of this formula, so none was compared."], "structure": {"cell": {"a": 6.258}, "sites": [["Pd", "4a", 0, 0, 0], ["Cu", "4c", 0.25, 0.25, 0.25], ["Ag", "4b", 0.5, 0.5, 0.5], ["Ag", "4d", 0.75, 0.75, 0.75]], "relaxed_in": "r²SCAN", "before_relaxation": {"source": "a calculated one from the Open Quantum Materials Database", "space_group": "F-43m", "cell": {"a": 6.326}, "sites": [["Pd", "4a", 0, 0, 0], ["Cu", "4c", 0.25, 0.25, 0.25], ["Ag", "4b", 0.5, 0.5, 0.5], ["Ag", "4d", 0.75, 0.75, 0.75]]}}, "values": {"formation_energy_eV_per_atom": 0.015, "energy_above_hull_meV_per_atom": 99, "cohesive_energy_eV_per_atom": 3.42, "band_gap_eV": 0.0, "states_at_fermi_level_per_eV_per_atom": 0.27, "unenhanced_sommerfeld_coefficient_mJ_per_K2_per_mol_of_atoms": 0.63, "density_g_per_cm3": 10.45, "volume_Å3_per_atom": 15.32, "magnetic_order": "none", "dimensions_of_bonding": 3, "is_polar": false, "nearest_neighbours_Å": {"Cu–Ag": 2.71, "Pd–Ag": 2.71, "Pd–Cu": 2.71}, "neighbours": {"Pd": "4 Cu at 2.71 Å and 10 Ag (4 at 2.71 and 6 at 3.13 Å)", "Cu": "4 Pd at 2.71 Å and 10 Ag (4 at 2.71 and 6 at 3.13 Å)", "Ag1": "4 Cu at 2.71 Å, 4 Ag at 2.71 Å and 6 Pd at 3.13 Å", "Ag2": "4 Pd at 2.71 Å, 4 Ag at 2.71 Å and 6 Cu at 3.13 Å"}, "lowest_mixture_of_other_formulas": [{"formula": "PdAg3", "space_group": "P4/mmm", "share_of_atoms": 0.667, "formation_energy_eV_per_atom": -0.075, "structure_is_by_analogy": true}, {"formula": "PdCu3", "space_group": "P4/mmm", "share_of_atoms": 0.333, "formation_energy_eV_per_atom": -0.102, "structure_is_from": "the Materials Project"}], "energy_above_that_mixture_meV_per_atom": 99}, "notes_on_the_results": {"notes": ["No lower state came from starting with parallel spins."]}, "run_times": {"relaxation_and_ground_state": ["The learned potential PET-MAD, first guess at the structure, which DFT may not use (4 atoms): 19 s on 4 vCPUs (AMD EPYC).", "r²SCAN single point, 4 runs (4 atoms): from 4 s (8×8×8 k-mesh, light settings) to 6 s (8×8×8 k-mesh, spin-polarised, light settings) on 4 vCPUs (Intel Xeon), summing to 21 s.", "r²SCAN relaxation, 2 runs (4 atoms): 11 s (9×9×9 k-mesh, 5 steps) and 15 s (15×15×15 k-mesh, 4 steps) on 4 vCPUs (Intel Xeon).", "r²SCAN single point with band energies (4 atoms, 9×9×9 k-mesh, bands at 132 k-points): 15 s on 4 vCPUs (Intel Xeon).", "Together these used 5.4 vCPU-minutes."]}}